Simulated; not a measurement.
{"formula": "FeNi6Zn5", "space_group": "Cmmm", "property": "altermagnetism and spin splitting", "method": {"name": "r²SCAN", "program": "dft", "known_error": "Its classing of a given order agreed with a second analysis for all 137 antiferromagnets in our tests, so it is as sure as the calculated order and structure."}, "notes": ["These values belong to the calculated collinear order, which may well not be the real one, and another order would have others.", "The remaining notes are on the crystal's structure and ground state.", "r²SCAN puts the magnetic metals Cr, Fe and Co too low in energy beside many of their compounds, so one that has been made can seem unstable, most of all where that element is among its competing phases.", "r²SCAN can give a metal moments that are too large, or that the real one lacks, and can choose the wrong order."], "caution": "The crystal's structure or ground state is in some doubt; see the notes after the results.", "values": {"is_altermagnet": false, "largest_spin_moment_within_a_sphere_μB": 3.15}, "structure": {"cell": {"a": 3.79, "b": 11.356, "c": 6.434}, "sites": [["Fe", "2a", 0, 0, 0], ["Ni", "4l", 0, 0.5, 0.2445], ["Ni", "8n", 0, 0.1655, 0.2484], ["Zn", "2d", 0, 0, 0.5], ["Zn", "4i", 0, 0.3331, 0], ["Zn", "4j", 0, 0.334, 0.5]], "relaxed_in": "r²SCAN", "starting_structure": "a calculated one from the Alexandria database"}, "ground_state": {"method": "r²SCAN", "program": "dft", "energy_above_hull_meV_per_atom": 20, "magnetic_order": "antiferromagnetic"}, "notes_on_the_results": {"notes": ["In the calculated order, spins are parallel out to 3.79 Å, and opposed in all of the Fe–Fe pairs at 5.99 Å and in all at 6.43 Å. The real crystal's pattern can be another.", "It isn't an altermagnet, since a translation takes one spin's atoms to the other's, which makes the two spins' bands the same at every k-point. None of the orders that were searched is one.", "The remaining notes are on the crystal's structure and ground state.", "The crystal's relaxation moved far from the starting structure."]}}